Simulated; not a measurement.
{"formula": "Bi6HfO8(PO4)2", "space_group": "C2", "property": "Seebeck coefficient against doping and temperature", "of": {"carriers": "electrons"}, "method": {"name": "Boltzmann equation at a constant relaxation time, on r²SCAN's bands with spin–orbit coupling", "program": "The DFT code and BoltzTraP2 26.3.1", "known_error": "In our only tests with gaps over 1 eV in r²SCAN, on three oxides and TiCoSb, whose gaps reach 2.2 eV, it fell short of all 14 measured coefficients, typically by a third. Our checks add no k-points between the lines that a note describes, so a value can occasionally be off by several times what they show, above all where many bands cross near an edge, as in a supercell."}, "notes": ["Each mass is that of one parabolic band with as many electrons and the same conductivity or Seebeck coefficient.", "The values without an axis are for grains of all orientations side by side. In so low a symmetry the axes are the conductivity's principal ones, which are found anew at each doping and temperature.", "While one sign of carrier conducts, the coefficient depends on how the relaxation time changes with energy, and not on its length. The second set of values has scattering in proportion to the density of states, which in doped crystals missed measurements by more, nearly always falling short, and sometimes had the wrong sign.", "The highest power factor is sought among the dopings of 10¹⁷ to 10²¹ per cm³ that give the coefficient the carriers' own sign, and leave the Fermi level within 0.5 eV of the gap.", "Doping only moves the Fermi level in the static crystal's bands, which is crude at 10²¹ per cm³. Phonon drag and polarons are left out, and whether the crystal can be so doped or so heated isn't calculated.", "The remaining notes are on the crystal's structure and ground state.", "With spin–orbit coupling a gap in r²SCAN is usually too narrow, so it needn't be nearer the real one than the gap without."], "structure": {"cell": {"a": 15.581, "b": 5.458, "c": 11.429, "beta": 132.78}, "sites": [["Bi", "4c", 0.0089, 0, 0.3503], ["Bi", "4c", 0.1654, 0.4974, 0.6786], ["Bi", "4c", 0.1799, 0.5556, 0.0174], ["Hf", "2a", 0, 0.9827, 0], ["P", "4c", 0.1326, 0.4794, 0.2774], ["O", "2b", 0, 0.2493, 0.5], ["O", "2b", 0, 0.7638, 0.5], ["O", "4c", 0.0507, 0.6972, 0.166], ["O", "4c", 0.0683, 0.2427, 0.172], ["O", "4c", 0.1383, 0.4644, 0.4144], ["O", "4c", 0.1465, 0.7367, 0.8189], ["O", "4c", 0.1474, 0.2304, 0.8142], ["O", "4c", 0.1529, 0.9294, 0.058], ["O", "4c", 0.2486, 0.5017, 0.318]], "relaxed_in": "r²SCAN", "starting_structure": "a guess, made by putting other elements into another crystal's structure, and relaxing or resizing it with learned potentials"}, "values": {"net_doping_per_cm3": [1e+18, 1e+19, 1e+20, 1e+21], "seebeck_coefficient_microvolt_per_K": {"300 K": [-523, -326, -140, -19], "600 K": [-597, -399, -204, -40], "900 K": [-636, -438, -241, null]}, "seebeck_coefficient_with_scattering_by_density_of_states_microvolt_per_K": {"300 K": [-484, -288, -112, 6], "600 K": [-563, -365, -174, -1], "900 K": [-602, -403, -207, -16]}, "seebeck_coefficient_by_axis_microvolt_per_K": {"best conducting": {"300 K": [-521, -324, -140, -25], "600 K": [-599, -401, -207, -51], "900 K": [-642, -444, -247, -75]}, "second": {"300 K": [-528, -331, -143, -10], "600 K": [-598, -400, -203, -24], "900 K": [-632, -433, -235, -47]}, "third": {"300 K": [null, null, null, null], "600 K": [null, null, null, null], "900 K": [null, null, null, null]}}, "conductivity_over_relaxation_time_1e18_per_ohm_m_s": {"300 K": [0.03, 0.3, 3.0, 22], "600 K": [0.029, 0.29, 2.8, 20], "900 K": [0.026, 0.26, 2.6, 18]}, "conductivity_over_relaxation_time_by_axis_1e18_per_ohm_m_s": {"best conducting": {"300 K": [0.047, 0.47, 4.7, 37], "600 K": [0.046, 0.46, 4.5, 35], "900 K": [0.042, 0.42, 4.1, 32]}, "second": {"300 K": [0.037, 0.37, 3.9, 26], "600 K": [0.037, 0.37, 3.6, 24], "900 K": [0.033, 0.33, 3.2, 21]}, "third": {"300 K": [null, null, null, null], "600 K": [null, null, null, null], "900 K": [null, null, null, null]}}, "fermi_level_above_the_conduction_band_bottom_eV": {"300 K": [-0.09, -0.03, 0.05, 0.3], "600 K": [-0.24, -0.12, 0.02, 0.29], "900 K": [-0.4, -0.22, -0.03, 0.27]}, "conductivity_mass_in_electron_masses": {"300 K": [0.94, 0.93, 0.93, 1.3], "600 K": [0.97, 0.97, 0.99, 1.4], "900 K": [1.1, 1.1, 1.1, 1.5]}, "seebeck_mass_in_electron_masses": {"300 K": [1.3, 1.2, 1.2, 0.62], "600 K": [1.1, 1.1, 1.1, 0.68], "900 K": [1.0, 1.0, 0.98, null]}, "highest_power_factor_over_relaxation_time_1e10_W_per_m_K2_s": {"300 K": 6.0, "600 K": 12, "900 K": null}, "doping_at_that_power_factor_per_cm3": {"300 K": 9e+19, "600 K": 2e+20, "900 K": null}, "seebeck_coefficient_at_that_power_factor_microvolt_per_K": {"300 K": -148, "600 K": -166, "900 K": null}, "gap_of_these_bands_eV": 3.05}, "ground_state": {"method": "r²SCAN", "program": "dft", "energy_above_hull_meV_per_atom": 0, "magnetic_order": "none"}, "notes_on_the_results": {"notes": ["The bands have a gap of 3.05 eV, against a gap of 3.40 eV without spin–orbit coupling.", "Within 0.3 eV of their bottom, the conduction bands have minima at the zone-boundary point k = (1, 0, −0.5) (one valley) and at Γ (one valley, in one spin–orbit branch, 0.05 eV higher). Here k is in the reciprocal axes of the conventional cell. Valleys with a barrier of under 15 meV between them count as one. Where the coupling parts the spins, a valley that is named for a point may lie beside it. Where two bands cross, the interpolation can make the crossing look like a valley.", "The sums count the calculated bands' states within 1.2 eV of the band edges, with BoltzTraP2's limit on the Fermi function's argument (fd._FD_XMAX) set to 60. For the second set, our script finds the mean squared velocity at each energy in bins of 0.005 meV, on up to eight randomly shifted k-meshes.", "BoltzTraP2 interpolated the bands from 2,775 k-points that symmetry leaves distinct, and misses further points near the edges by about 1 meV. The crystal's lattice planes lie up to 8.4 Å apart, so each k-point near a band edge was put on a line of 16 across the zone, at right angles to those planes. As a check, the sums were repeated with lines of half as many, and with a Fourier series that is smoother from one line to the next, each time with other random shifts. That changes the given tables of Seebeck coefficients and conductivities by 5% or less, with a coefficient's size taken as at least 86 μV/K and at most 500. Any that it changes by over 5%, or doesn't give, is null, as is an axis's coefficient wherever its conductivity is. So is any mass or power factor that rests on one, or itself changes by over 10%, or whose best doping isn't settled.", "The remaining notes are on the crystal's structure and ground state.", "Without spin–orbit coupling, a wide gap in r²SCAN of an oxide of Bi is typically within about 10% of the measured edge of absorption."]}, "run_times": {"this_property": ["r²SCAN+SOC single point with band energies, 3 runs (25 atoms, 24 k-points): from 73 s (bands at 88 k-points) to 5.5 min (bands at 142 k-points) on 16 vCPUs, summing to 8.5 min.", "r²SCAN+SOC single point with band energies, 15 runs (25 atoms, 24 k-points): from 3.2 min to 12 min (both of those: bands at 170 k-points) on 16 vCPUs (Intel Xeon), summing to 1.7 h.", "BoltzTraP2, band interpolation and Boltzmann transport, 3 runs (25 atoms, 38 bands): from 35 s (1,395 irreducible k-points) to 2.0 min (2,775 irreducible k-points) on 4 vCPUs (AMD EPYC), summing to 4.0 min.", "BoltzTraP2, band interpolation and search for valleys (25 atoms, 38 bands, 237 irreducible k-points): 3 s on 4 vCPUs (AMD EPYC).", "Together these used 29 vCPU-hours."]}}